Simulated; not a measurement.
{"formula": "Re2O4Cl5", "space_group": "P1", "property": "lattice thermal conductivity", "of": {"temperature_K": 300}, "method": {"name": "the phonons' Boltzmann equation with three-phonon, four-phonon and isotope scattering but none by spins, and wave-like tunnelling between branches, on forces from r²SCAN+rVV10", "program": "The DFT code, phono3py 4.13 and FourPhonon 1.3, with our own scripts for the force constants", "known_error": "In our tests near 300 K, some in PBEsol, crystals that were too anharmonic for this method or had imaginary modes came out at 0.3 to 4 times the measured value."}, "notes": ["The crystal is taken as perfectly ordered, and any mixing of its elements on one kind of site, as in a solid solution, would usually lower the conductivity, and greatly if their masses differ widely.", "The forces are those of the ferromagnetic state that was calculated, at 0 K. Heat that the spins carry is left out, and so is their scattering of phonons. That scattering would lower the lattice's part, above all where the spins are disordered. In our test at 300 K, MnF₂, MnO and MnTe, and NiO and Fe₂O₃ with a U, came out at 0.7 to 1.4 times their measured conductivities, but Cr₂O₃ at 3.4 times.", "An element's sites are numbered in the order in which the structure lists them.", "Wavevectors q are in the reciprocal axes of the conventional cell.", "The values leave out spin–orbit coupling.", "The remaining notes are on the crystal's structure and ground state.", "r²SCAN+rVV10 can choose the wrong magnetic order, or give one to a crystal that really has none."], "caution": "Some of these results are doubtful; see the notes after them.", "values": {"conductivity_W_per_m_K": null}, "structure": {"cell": {"a": 5.776, "b": 5.838, "c": 7.603, "alpha": 70.55, "beta": 80.14, "gamma": 86.19}, "sites": [["Re", "1a", 0, 0, 0], ["Re", "1a", 0.3357, 0.4797, 0.5611], ["O", "1a", 0.0886, 0.5588, 0.4629], ["O", "1a", 0.2623, 0.299, 0.7935], ["O", "1a", 0.4683, 0.7333, 0.5523], ["O", "1a", 0.814, 0.7908, 0.1465], ["Cl", "1a", 0.1292, 0.1473, 0.209], ["Cl", "1a", 0.3409, 0.7778, 0.9923], ["Cl", "1a", 0.5779, 0.2847, 0.4046], ["Cl", "1a", 0.7539, 0.3314, 0.9267], ["Cl", "1a", 0.9595, 0.9533, 0.7173]], "relaxed_in": "r²SCAN+rVV10", "starting_structure": "a calculated one from the Materials Project"}, "ground_state": {"method": "r²SCAN+rVV10", "program": "dft", "energy_above_hull_meV_per_atom": 6, "magnetic_order": "ferromagnetic", "kind_of_order_is_decided_in_this_method": false}, "notes_on_the_results": {"notes": ["The conductivity isn't settled, since the calculation gives its phonons a mean width of 27.6% of their frequencies, counting none as over 100%, which is too wide for the method, whose limit is 8%. That width may be the method's error, since the crystal has stiff bonds, with phonons up to 1067 cm⁻¹, and where such bonds swing, as in a molecular ion, this method can overstate four-phonon scattering. Without four-phonon scattering, whose calculated rates are unsure once they are so high, the mean width would be 7.7%. The fitted force constants give no imaginary phonon.", "Much of the heat would pass by tunnelling between modes, which this method overestimates in a crystal of weakly bound layers, chains or molecules. The solution itself came to 0.54 W/(m K), as a mean over directions. That and the figures below may be far off, and count as no values. In our tests, crystals that were too anharmonic mostly came out at 0.4 to 0.9 times their measured conductivities, but CuI at 4 times. The force constants were fitted to the forces in 296 randomly displaced supercells, with Born charges found by perturbation theory with PBEsol+U, on the crystal as relaxed in that, with a U of 2.5 eV on Re.", "By direction, the solution came to 0.56 W/(m K) along a, 0.53 along b and 0.46 along c, and its principal values are 0.45, 0.50 and 0.66. The lowest lies 19° from c. The lowest isn't settled, since much of it is tunnelling between modes, which this method overestimates across weakly bound layers or chains. The middle principal value, 0.50, may be too high, since 86% of it is tunnelling between modes, which this method overestimates across weakly bound chains or molecules.", "The heat capacity is 1.58 MJ/(m³ K). In displacements as large as classical thermal motion's, the cubic forces are 14% of the harmonic ones. The strongest bonds set that figure, which says little of a loosely held atom. Over all the modes, most of which carry little heat, the phonons' widths are on average 27.6% of their frequencies, and would be 7.7% without four-phonon scattering. Four-phonon collisions make 49% of the scattering of those that carry the heat.", "Half of the heat is carried by phonons below 19 cm⁻¹, and nine tenths below 229, in a spectrum that reaches 1067 and whose widest gap runs from 465 to 931. Half is carried by free paths of over 1.4 nm, in modes that hold 0.67% of the heat capacity. Half is carried by phonons that are faster than 1.3 km/s, and half by those that live longer than 1.1 ps. These medians follow whichever modes still carry the heat, so more scattering can raise them.", "By frequency, in steps of 50 cm⁻¹ from zero, the shares of the heat are 82, 4, 2, 1, 0, 0, 2 and 7%, with 1% above 400. By branch, counted from the lowest at each wavevector, the first 6 carry 30, 24, 22, 3, 3 and 2%, and the other 27 together 16%.", "These are the 8 modes with the largest shares of the heat on this mesh of 847 wavevectors, each with its number of equivalent wavevectors, its frequency, speed and lifetime, and their joint share: branch 1 at q = (0, 0, 1/7), ×2, 3 cm⁻¹, 3.1 km/s, 4.7 ps, 6.4%; branch 1 at q = (0, 1/11, 1/7), ×2, 4 cm⁻¹, 2.9 km/s, 4.9 ps, 5.5%; branch 2 at q = (1/11, 0, 0), ×2, 7 cm⁻¹, 1.9 km/s, 7.0 ps, 2.7%; branch 3 at q = (1/11, 0, 0), ×2, 11 cm⁻¹, 2.2 km/s, 4.7 ps, 2.7%; branch 3 at q = (0, 1/11, 1/7), ×2, 16 cm⁻¹, 2.3 km/s, 2.3 ps, 1.7%; branch 3 at q = (0, 1/11, 0), ×2, 14 cm⁻¹, 2.4 km/s, 2.2 ps, 1.4%; branch 3 at q = (0, 0, 1/7), ×2, 15 cm⁻¹, 2.1 km/s, 2.1 ps, 1.3%; branch 2 at q = (1/11, 1/11, 1/7), ×2, 12 cm⁻¹, 1.9 km/s, 3.0 ps, 1.2%. The modes nearest Γ also stand for the longer waves that the mesh misses, so their shares, and those of the lowest frequencies, depend on the mesh. The four-phonon rates are sampled at random, so the lifetime and share of a mode that is scattered mostly that way can be far off.", "It would be 17% higher without four-phonon scattering, the same with one isotope of each element, and the same by relaxation times, which treat every collision as resisting the flow. Tunnelling between modes gives 89% of it, or 0.48 W/(m K), which is left out of the shares of the heat above. In grains of 100 nm, whose walls scatter every phonon, it is 0.53 W/(m K), or 98% as much. That includes 0.48 W/(m K) of tunnelling, which was calculated again with the walls' scattering added to the modes' widths. Of the heat in those grains, tunnelling aside, half is carried below 20 cm⁻¹ and nine tenths below 306, and the lowest three branches carry 75%. Tunnelling isn't calculated again for the mean values without four-phonon scattering and with one isotope of each element, but is held at 0.48 W/(m K).", "By the fitted force constants, the lowest optical mode at Γ is 35 cm⁻¹, with 64% of its kinetic energy on Cl (26% on Cl2 and 18% on Cl4), 20% on Re (12% on Re2) and 16% on O; and the lowest mode of the waves that double the cell, at q = (0, 1/2, 0), is 20 cm⁻¹, with 45% of its kinetic energy on Re (42% on Re2), 38% on Cl (10% on Cl4) and 17% on O. Under 40 cm⁻¹ the fit can be off by tens of cm⁻¹, and can hide a weak instability. A mode can be low because its atoms are heavy, so these shares needn't show which atom is held most loosely.", "At 300 K its phonons are strongly damped. Heat then also shifts their frequencies, which is left out, and can change the value by a third or more. The widths and the four-phonon share may be too high, and the conductivity too low, since the crystal has stiff bonds, with phonons up to 1067 cm⁻¹, and where such bonds swing, as in a molecular ion, this method can overstate four-phonon scattering.", "A separate calculation of its harmonic spectrum, by frozen waves, found no imaginary mode at its own wavevectors.", "The remaining notes are on the crystal's structure and ground state.", "The magnetic order is undecided, since the lowest states are too close to rank with confidence.", "The gap depends on the order: in r²SCAN+rVV10 and on the same k-points, another state, with opposed spins and no net moment, has a gap that is 0.06 eV wider.", "Where a spin is spread over several atoms, as here, the gap in r²SCAN+rVV10 was typically about half of HSE06's in our tests."]}, "run_times": {"this_property": ["Drawing of randomly displaced supercells: 2 s on 4 vCPUs (Intel Xeon).", "r²SCAN+rVV10 single point, 300 runs (spin-polarised): from 7 s (33 atoms, 6 k-points) to 38 s (55 atoms, 18 k-points) on 16 vCPUs, summing to 73 min.", "PBEsol+U single point, 4 runs (11 atoms, spin-polarised): from 7 s (3×3×3 k-mesh, light settings) to 16 s (48 k-points) on 4 vCPUs (Intel Xeon), summing to 44 s.", "PBEsol+U search for the lowest filling of the orbitals, 2 runs (11 atoms, spin-polarised, light settings): 6 s (18 k-points) and 7 s (12 k-points) on 4 vCPUs (Intel Xeon).", "PBEsol+U relaxation, 3 runs (11 atoms, spin-polarised): from 8 s (36 k-points, 2 steps) to 24 s (48 k-points, 12 steps) on 16 vCPUs (AMD EPYC), summing to 52 s.", "PBEsol+U single point with band energies, 3 runs (11 atoms, 160 k-points, spin-polarised): from 17 s (bands at 60 k-points) to 27 s (bands at 182 k-points) on 16 vCPUs (AMD EPYC), summing to 61 s.", "PBEsol+U DFPT permittivity and Born charges with their ground state (11 atoms, 72 k-points, further k-points of its own for the field's response, spin-polarised): 31 s on 16 vCPUs (AMD EPYC).", "phono3py and FourPhonon, phonon Boltzmann transport with three-phonon scattering and randomly sampled four-phonon processes, after a fit of force constants to given forces (11 atoms, 847 three-phonon q-points): 16 min on 16 vCPUs (AMD EPYC).", "Together these used 25 vCPU-hours."]}}